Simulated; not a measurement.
{"formula": "K3Bi2ScTe6", "space_group": "C2/m", "property": "refractive index and optical absorption", "method": {"name": "r²SCAN with spin–orbit coupling, by independent particles, with the shift that would give HSE06's gap without the coupling, and without excitons, local fields or phonons", "program": "dft", "known_error": "In our tests it missed 15 measured gaps of compounds of Tl, Pb or Bi by 0.4 eV on average, mostly too low, and eight refractive indices were 4% too high."}, "notes": ["Each transition is smeared by 0.1 eV, which limits how well an onset is placed.", "The remaining notes are on the crystal's structure and ground state.", "Without spin–orbit coupling, the gap in r²SCAN+rVV10 of a compound of Pb, Bi or Po can be far wider than the real one, as it is in PbTe and Bi₂Te₃.", "With spin–orbit coupling a gap in r²SCAN+rVV10 is usually too narrow, so it needn't be nearer the real one than the gap without."], "structure": {"cell": {"a": 7.733, "b": 13.391, "c": 8.5, "beta": 107.66}, "sites": [["K", "2a", 0, 0, 0], ["K", "4g", 0, 0.3263, 0], ["Bi", "4h", 0, 0.1656, 0.5], ["Sc", "2d", 0, 0.5, 0.5], ["Te", "4i", 0.2536, 0, 0.7108], ["Te", "8j", 0.2276, 0.3414, 0.7079]], "relaxed_in": "r²SCAN+rVV10", "starting_structure": "a calculated one from the Alexandria database"}, "values": {"refractive_index_at_long_wavelengths": 3.27, "electronic_permittivity": 10.7, "refractive_index_at_589_nm": 3.46, "refractive_index_at_589_nm_by_polarisation": {"at 7° from a": 3.52, "along b": 3.68, "nearly perpendicular to the ab plane": 3.32}, "birefringence_at_long_wavelengths": 0.615, "birefringence_at_589_nm": 0.355, "abbe_number": null, "onset_of_direct_absorption_at_1_per_μm_eV": 1.7, "onset_above_band_gap_eV": 0.3, "onset_of_direct_absorption_at_10_per_μm_eV": 1.7, "direct_absorption_at_589_nm_per_μm": 26, "efficiency_of_an_ideal_solar_cell_0.5_μm_thick_by_direct_absorption_percent": 22.6}, "ground_state": {"method": "r²SCAN+rVV10", "program": "dft", "energy_above_hull_meV_per_atom": 3, "magnetic_order": "none"}, "notes_on_the_results": {"notes": ["Every transition is moved up by 0.31 eV, which without the coupling would make the least direct gap 2.31 eV, as in HSE06. The coupling narrows r²SCAN's least direct gap by 0.61 eV, to 1.39 eV, which the shift makes 1.70 eV. It narrows r²SCAN's band gap by 0.72 eV, and the same change turns the 2.12 eV in HSE06 into 1.40 eV.", "All polarisations reach 1 per μm together, at 1.70 eV.", "Up to 9 eV, the mean ε₂, smoothed by 0.1 eV, has peaks of 14 at 1.9 eV, 11 at 2.4 eV and 12 at 4.0 eV.", "Light of 589 nm lies above the direct gap, so the index there is the real part of a complex one, which we haven't tested and which can change fast with the wavelength. The mean index doesn't rise from 656 nm to 486, where it is 4.10 and 3.17, so it has no Abbe number.", "Sunlight (AM1.5G) offers 32.8 mA/cm² above the band gap of 1.40 eV, of which a film 500 nm thick on a mirror, with no reflection at its front, absorbs 22.5 by direct transitions. With only the radiative loss of a perfect absorber with that gap, a film's efficiency would be 22.6%.", "Without the coupling, by the same functional and shift, absorption would reach 1 per μm at 2.31 eV, which is 0.19 eV above its band gap of 2.12 eV; the spread between polarisations would be 0.24 eV; the index at 589 nm would be 4.10; a film's efficiency would be 14.7%."]}, "run_times": {"this_property": ["r²SCAN single point, 2 runs (12 atoms): 7 s (3×3×3 k-mesh) and 18 s (100 k-points) on 4 vCPUs (Intel Xeon).", "r²SCAN single point with band energies, 2 runs (12 atoms, 3×3×3 k-mesh): 10 s (bands at 53 k-points) and 13 s (bands at 81 k-points) on 16 vCPUs (Intel Xeon).", "HSE06 single point with band energies (12 atoms, 3×3×3 k-mesh, bands at 8 k-points): 54 s on 16 vCPUs (Intel Xeon).", "r²SCAN+SOC single point with band energies (12 atoms, 3×3×3 k-mesh, with a search for the band edges over many further k-points): 23 s on 16 vCPUs (Intel Xeon).", "r²SCAN+SOC single point with independent-particle optics (12 atoms, 84 k-points, 672-point k-mesh for the optics, 318 bands): 11 min on 16 vCPUs (Intel Xeon).", "r²SCAN single point with independent-particle optics (12 atoms, 84 k-points, 672-point k-mesh for the optics, 159 bands): 2.1 min on 16 vCPUs (Intel Xeon).", "r²SCAN single point with independent-particle optics (12 atoms, 45 k-points, 159 bands, k·p interpolation between the k-points): 73 s on 4 vCPUs (AMD EPYC).", "Together these used 4.1 vCPU-hours."]}}